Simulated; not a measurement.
{"formula": "AgAu", "space_group": "P4/mmm", "property": "plasma frequency and Fermi velocity", "method": {"name": "r²SCAN", "program": "The DFT code and BoltzTraP2 26.3.1", "known_error": "In our tests on 28 metals, its plasma frequencies missed the measured ones by 13% in the median and were mostly too high, most of all in the magnets Fe and FeSn, at 1.7 and 2.6 times the measured."}, "notes": ["BoltzTraP2 interpolated the bands from 1224 irreducible k-points. The sums over the Fermi surface are at 300 K, without spin–orbit coupling. The plasma frequency is Drude's, unscreened. All electrons are taken to have one mean free path λ, which isn't calculated. Correlations that make electrons heavier are left out."], "structure": {"cell": {"a": 2.886, "c": 4.171}, "sites": [["Ag", "1a", 0, 0, 0], ["Au", "1d", 0.5, 0.5, 0.5]], "relaxed_in": "r²SCAN", "starting_structure": "a calculated one from the Alexandria database"}, "values": {"plasma_frequency_eV": 8.83, "rms_fermi_velocity_1e5_m_per_s": 14.0, "resistivity_times_mean_free_path_1e-16_ohm_m2": 9.13, "lowest_plasma_frequency_eV": 8.37, "highest_plasma_frequency_eV": 9.05, "resistivity_times_mean_free_path_along_best_axis_1e-16_ohm_m2": 8.63, "resistivity_times_mean_free_path_along_worst_axis_1e-16_ohm_m2": 10.3}, "measured": ["Measured on Au0.5Ag0.5 (alloy, Fm-3m): plasma energy 9.02 eV (film, Drude term of a Drude plus two-critical-point model)."], "ground_state": {"method": "r²SCAN", "program": "dft", "energy_above_hull_meV_per_atom": 0, "magnetic_order": "none"}, "notes_on_the_results": {"notes": ["The plasma frequency is 9.05 eV in the ab plane and 8.37 along c, with a root mean square of 8.83. On their own k-mesh, these sums have 0.26 states per eV and atom at the Fermi level.", "The resistivity times λ is 8.63 × 10⁻¹⁶ Ω m² in the ab plane and 10.3 along c, with a harmonic mean of 9.13."]}, "run_times": {"this_property": ["r²SCAN single point with band energies, 5 runs (2 atoms, 1,200 k-points): from 7 s (bands at 196 k-points) to 10 s (bands at 1,224 k-points) on 4 vCPUs (AMD EPYC), summing to 39 s.", "BoltzTraP2, band interpolation and Boltzmann transport, 3 runs (2 atoms, 2 bands): from 8 s (196 irreducible k-points) to 18 s (1,224 irreducible k-points) on 4 vCPUs (AMD EPYC), summing to 34 s.", "Together these used 4.9 vCPU-minutes."]}}